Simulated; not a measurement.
{"formula": "FeAl2I8", "space_group": "C2/m", "property": "refractive index and optical absorption", "method": {"name": "r²SCAN+U+rVV10 by independent particles, moved to HSE06's gap, without excitons, local fields, phonons or spin–orbit coupling", "program": "dft", "known_error": "We have no test on magnets, and in our tests on 54 other crystals with direct gaps over 1.2 eV, it missed the refractive index measured below the gap by 3% on average."}, "notes": ["In a magnet one shift for all transitions is crude, and those within an ion's own shell, which colour many such crystals, are missing. Local fields would lower the index and the absorption most for light polarised perpendicular to its chains. If p, d or f levels of I form a band edge, spin–orbit coupling mixes them, which can brighten a weak or forbidden transition, though not one that parity forbids.", "Spin–orbit coupling, which is left out, narrows the band gap by an estimated 0.25 eV, and may move the onsets by as much.", "The onsets share the error of HSE06's gap. In our tests on 44 magnetic insulators of 3d metals, HSE06 missed the measured gap, mostly an edge of absorption, by 0.7 eV on average, and was usually too wide.", "The remaining notes are on the crystal's structure and ground state.", "In our tests on five chlorides and bromides, the gap in r²SCAN with a U was up to 1.5 eV too narrow.", "With spin–orbit coupling a gap in r²SCAN+U+rVV10 is usually too narrow, so it needn't be nearer the real one than the gap without.", "r²SCAN+U+rVV10 can choose the wrong magnetic order, or give one to a crystal that really has none."], "caution": "The crystal's structure or ground state is in some doubt; see the notes after the results.", "structure": {"cell": {"a": 14.387, "b": 8.677, "c": 6.797, "beta": 87.77}, "sites": [["Fe", "2a", 0, 0, 0], ["Al", "4i", 0.1724, 0, 0.3796], ["I", "4i", 0.1714, 0, 0.7573], ["I", "4i", 0.3401, 0, 0.268], ["I", "8j", 0.082, 0.2286, 0.2397]], "relaxed_in": "r²SCAN+U+rVV10 (U = 2.5 eV on Fe)", "starting_structure": "a calculated one, made by putting other elements into a structure from the Materials Project or the Crystallography Open Database and relaxing it with the learned potential PET-OMat"}, "values": {"refractive_index_at_long_wavelengths": 2.04, "electronic_permittivity": 4.15, "refractive_index_at_589_nm": 2.11, "refractive_index_at_589_nm_by_polarisation": {"along b": 2.04, "at 35° from a": 2.13, "at 38° from c": 2.15}, "birefringence_at_long_wavelengths": 0.08, "birefringence_at_589_nm": 0.103, "abbe_number": 19, "onset_of_direct_absorption_at_1_per_μm_eV": 3.34, "onset_above_band_gap_eV": 0.06, "onset_of_direct_absorption_at_10_per_μm_eV": 3.67, "direct_absorption_at_589_nm_per_μm": 0, "efficiency_of_an_ideal_solar_cell_0.5_μm_thick_by_direct_absorption_percent": 2.0}, "ground_state": {"method": "r²SCAN+U+rVV10", "program": "dft", "energy_above_hull_meV_per_atom": 0, "magnetic_order": "antiferromagnetic"}, "notes_on_the_results": {"notes": ["Every transition is moved up by 0.82 eV, which makes the least direct gap 3.29 eV, as in HSE06. That is also its band gap, to within 0.02 eV.", "The transition across r²SCAN+U+rVV10's least direct gap is forbidden or nearly so: its Kane energy 2|p|²/m is under 0.01 eV. The first transition at that point whose mean Kane energy is 1 eV or more lies 1.09 eV higher.", "The polarisations' onsets lie close together: their spread, from where one reaches 1 per μm to where all do, is 0.05 eV.", "Up to 10 eV, the mean ε₂, smoothed by 0.1 eV, has peaks of 1.1 at 3.7 eV and 7.4 at 8.0 eV.", "The remaining notes are on the crystal's structure and ground state.", "The crystal's relaxation moved far from the starting structure.", "The ground state's band edges weren't searched for again with spin–orbit coupling, so its gap with that may be too wide."]}, "run_times": {"this_property": ["HSE06 single point with band energies (22 atoms, 12 k-points, bands at 6 k-points, spin-polarised): 2.0 min on 32 vCPUs (Intel Xeon).", "r²SCAN+U+rVV10 single point with independent-particle optics (22 atoms, 45 k-points, 310 bands, k·p interpolation between the k-points, spin-polarised): 3.8 min on 16 vCPUs (Intel Xeon).", "r²SCAN+U+rVV10 single point with independent-particle optics (22 atoms, 45 k-points, 1 k-point for the optics, 57 empty bands, spin-polarised): 2.3 min on 16 vCPUs (Intel Xeon).", "Together these used 2.7 vCPU-hours."]}}